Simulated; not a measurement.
{"formula": "MgSeO3", "space_group": "Pnma", "property": "phonon spectrum", "method": {"name": "harmonic phonons by finite displacements in r²SCAN", "program": "The DFT code for the forces and phonopy 4.13 for the interpolation, with our own scripts for the force constants and sums", "known_error": "In our tests of r²SCAN on insulators without moments, the highest optical frequency at Γ, without any longitudinal shift, was typically 1.3% from the measured one (91 crystals) and the entropy at 298 K 1.2% (62), with nine in ten within about 6 and 4%, but one soft polar mode was 30% too low."}, "notes": ["The force constants are from frozen waves at 8 distinct wavevectors, on a superlattice that is at least 10 Å across.", "The LO–TO splitting is from Born charges and ε∞ found by perturbation theory with r²SCAN.", "The optical frequencies at Γ are without the shift of the longitudinal modes.", "The sums over the modes are given whether or not the crystal survives to each temperature, and leave out anharmonicity and thermal expansion.", "An instability between the calculated wavevectors could be missed, as could a weak one to a uniform strain.", "The Debye temperature is that of a Debye spectrum with the same mean frequency, and can lie far from the usual one, which rests on the sound waves.", "The dispersion's lines are in the reciprocal axes of the conventional cell, and run from Γ up to the wave that doubles the primitive cell. A point with * is interpolated, which is least sure for the lowest branches, and can make a real mode imaginary. At ζ = 0 the longitudinal modes have their shift for that direction.", "Wavevectors q are in the reciprocal axes of the conventional cell.", "The remaining notes are on the crystal's structure and ground state.", "A real form can lie above another if it is made at high pressure or temperature. DFT can also misrank two forms, as r²SCAN puts rutile above anatase, and hcp Co above bcc.", "The gap in r²SCAN is typically 20 to 30% too narrow, by our tests."], "caution": "The crystal's structure or ground state is in some doubt; see the notes after the results.", "structure": {"cell": {"a": 5.933, "b": 7.663, "c": 5.004}, "sites": [["Mg", "4a", 0, 0, 0], ["Se", "4c", 0.0224, 0.25, 0.4819], ["O", "4c", 0.0691, 0.25, 0.8208], ["O", "8d", 0.1825, 0.0787, 0.3619]], "relaxed_in": "r²SCAN", "starting_structure": "a calculated one from the Materials Project"}, "values": {"has_imaginary_modes": false, "highest_frequency_cm-1": 823, "optical_frequencies_at_gamma_cm-1": [140, 147, 147, 152, 155, 157, 164, 164, 184, 205, 207, 231, 241, 251, 252, 254, 261, 268, 274, 278, 278, 279, 284, 298, 299, 301, 305, 319, 333, 350, 352, 362, 379, 388, 393, 414, 417, 425, 428, 428, 449, 459, 470, 481, 500, 660, 661, 682, 682, 689, 690, 709, 752, 754, 764, 768, 795], "highest_longitudinal_frequency_at_gamma_cm-1": 823, "frequencies_at_zone_boundary_cm-1": {"q = (0, 1/2, 0)": [75, 75, 95, 95, 124, 124, 150, 150, 164, 164, 167, 167, 219, 219, 245, 245, 261, 261, 263, 263, 269, 269, 273, 273, 276, 276, 290, 290, 334, 334, 344, 344, 345, 345, 363, 363, 401, 401, 405, 405, 426, 426, 447, 447, 476, 476, 488, 488, 666, 666, 691, 691, 695, 695, 752, 752, 782, 782, 782, 782], "q = (1/2, 0, 0)": [92, 92, 96, 96, 144, 144, 149, 149, 161, 161, 179, 179, 222, 222, 229, 229, 239, 239, 251, 251, 269, 269, 275, 275, 289, 289, 293, 293, 309, 309, 328, 328, 356, 356, 381, 381, 384, 384, 416, 416, 416, 416, 447, 447, 468, 468, 531, 531, 658, 658, 682, 682, 704, 704, 721, 721, 762, 762, 805, 805], "q = (0, 0, 1/2)": [108, 108, 120, 120, 136, 136, 149, 149, 170, 170, 180, 180, 189, 189, 233, 233, 246, 246, 254, 254, 262, 262, 276, 276, 279, 279, 298, 298, 314, 314, 326, 326, 349, 349, 350, 350, 378, 378, 429, 429, 431, 431, 450, 450, 468, 468, 481, 481, 665, 665, 695, 695, 715, 715, 743, 743, 777, 777, 793, 793], "q = (0, 1/2, 1/2)": [114, 114, 116, 116, 137, 137, 141, 141, 163, 163, 166, 166, 233, 233, 244, 244, 244, 244, 258, 258, 262, 262, 273, 273, 290, 290, 295, 295, 302, 302, 302, 302, 346, 346, 352, 352, 395, 395, 415, 415, 427, 427, 453, 453, 472, 472, 475, 475, 671, 671, 686, 686, 728, 728, 737, 737, 778, 778, 793, 793], "q = (1/2, 1/2, 0)": [114, 114, 114, 114, 137, 137, 137, 137, 162, 162, 162, 162, 223, 223, 223, 223, 265, 265, 265, 265, 273, 273, 273, 273, 280, 280, 280, 280, 315, 315, 315, 315, 368, 368, 368, 368, 404, 404, 404, 404, 430, 430, 430, 430, 494, 494, 494, 494, 685, 685, 685, 685, 703, 703, 703, 703, 787, 787, 787, 787], "q = (1/2, 0, 1/2)": [116, 116, 131, 131, 141, 141, 148, 148, 162, 162, 192, 192, 204, 204, 216, 216, 226, 226, 229, 229, 282, 282, 283, 283, 284, 284, 293, 293, 295, 295, 318, 318, 368, 368, 371, 371, 378, 378, 432, 432, 445, 445, 446, 446, 461, 461, 478, 478, 678, 678, 700, 700, 702, 702, 714, 714, 778, 778, 799, 799], "q = (1/2, 1/2, 1/2)": [129, 129, 129, 129, 140, 140, 140, 140, 171, 171, 171, 171, 211, 211, 211, 211, 249, 249, 249, 249, 264, 264, 264, 264, 292, 292, 292, 292, 304, 304, 304, 304, 366, 366, 366, 366, 405, 405, 405, 405, 447, 447, 447, 447, 468, 468, 468, 468, 686, 686, 686, 686, 713, 713, 713, 713, 790, 790, 790, 790]}, "dispersion_cm-1": {"(ζ, 0, 0)": {"ζ = 0": [0, 0, 0, 140, 147, 147, 152, 155, 157, 164, 164, 184, 205, 207, 231, 241, 251, 252, 254, 268, 268, 278, 279, 279, 284, 298, 299, 301, 305, 305, 319, 343, 350, 352, 362, 379, 388, 393, 414, 417, 425, 428, 433, 449, 459, 481, 500, 552, 660, 661, 682, 682, 689, 690, 709, 752, 754, 764, 795, 823], "ζ = 1/4*": [50, 51, 84, 126, 132, 141, 152, 153, 155, 169, 184, 191, 193, 212, 239, 241, 242, 244, 249, 261, 272, 273, 276, 282, 284, 292, 295, 301, 306, 306, 320, 340, 348, 359, 364, 377, 389, 396, 415, 417, 419, 422, 434, 456, 458, 476, 512, 547, 658, 660, 682, 685, 695, 697, 708, 744, 756, 764, 798, 817], "ζ = 1/2": [92, 92, 96, 96, 144, 144, 149, 149, 161, 161, 179, 179, 222, 222, 229, 229, 239, 239, 251, 251, 269, 269, 275, 275, 289, 289, 293, 293, 309, 309, 328, 328, 356, 356, 381, 381, 384, 384, 416, 416, 416, 416, 447, 447, 468, 468, 531, 531, 658, 658, 682, 682, 704, 704, 721, 721, 762, 762, 805, 805]}, "(0, ζ, 0)": {"ζ = 0": [0, 0, 0, 140, 147, 147, 152, 155, 163, 164, 164, 184, 205, 207, 231, 241, 251, 254, 254, 261, 274, 278, 279, 279, 284, 285, 298, 299, 305, 319, 333, 336, 352, 362, 366, 379, 388, 393, 414, 417, 425, 428, 428, 449, 470, 481, 496, 500, 661, 682, 682, 689, 690, 709, 752, 754, 764, 768, 791, 795], "ζ = 1/4*": [39, 48, 61, 123, 134, 149, 149, 150, 158, 158, 177, 186, 191, 230, 242, 246, 249, 250, 254, 263, 264, 268, 274, 286, 287, 290, 295, 296, 310, 323, 337, 337, 355, 358, 359, 380, 386, 399, 410, 417, 421, 429, 437, 449, 470, 482, 490, 496, 662, 675, 686, 690, 691, 705, 752, 753, 770, 773, 788, 792], "ζ = 1/2": [75, 75, 95, 95, 124, 124, 150, 150, 164, 164, 167, 167, 219, 219, 245, 245, 261, 261, 263, 263, 269, 269, 273, 273, 276, 276, 290, 290, 334, 334, 344, 344, 345, 345, 363, 363, 401, 401, 405, 405, 426, 426, 447, 447, 476, 476, 488, 488, 666, 666, 691, 691, 695, 695, 752, 752, 782, 782, 782, 782]}, "(0, 0, ζ)": {"ζ = 0": [0, 0, 0, 140, 147, 149, 152, 155, 157, 164, 164, 184, 205, 207, 231, 241, 252, 254, 257, 261, 268, 274, 279, 279, 284, 297, 298, 301, 305, 319, 333, 335, 350, 352, 367, 388, 393, 413, 414, 417, 425, 428, 428, 449, 459, 470, 500, 503, 660, 661, 682, 682, 689, 709, 752, 754, 764, 768, 792, 809], "ζ = 1/4*": [60, 73, 102, 138, 139, 145, 145, 155, 159, 165, 166, 175, 195, 212, 222, 246, 248, 254, 254, 258, 264, 265, 279, 282, 283, 288, 296, 299, 309, 320, 321, 339, 348, 348, 357, 367, 384, 402, 423, 424, 426, 427, 436, 456, 458, 467, 492, 494, 656, 676, 683, 688, 693, 723, 743, 751, 769, 777, 787, 805], "ζ = 1/2": [108, 108, 120, 120, 136, 136, 149, 149, 170, 170, 180, 180, 189, 189, 233, 233, 246, 246, 254, 254, 262, 262, 276, 276, 279, 279, 298, 298, 314, 314, 326, 326, 349, 349, 350, 350, 378, 378, 429, 429, 431, 431, 450, 450, 468, 468, 481, 481, 665, 665, 695, 695, 715, 715, 743, 743, 777, 777, 793, 793]}}, "density_of_states": {"bin_width_cm-1": 50, "percent_of_modes": [0, 2, 9, 9, 9, 17, 8, 8, 9, 7, 1, 0, 0, 7, 6, 6, 1]}, "mean_frequency_cm-1": 375, "mean_frequency_by_element_cm-1": {"Mg": 283, "Se": 267, "O": 443}, "debye_temperature_of_the_mean_frequency_K": 720, "widest_gap_cm-1": 103, "branch_groups": [{"branches": 48, "range_cm-1": [0, 552], "kinetic_energy_percent": {"O": 54, "Mg": 25, "Se": 21}}, {"branches": 12, "range_cm-1": [655, 823], "kinetic_energy_percent": {"O": 84, "Se": 15}}], "zero_point_energy_meV_per_atom": 69.8, "vibrational_free_energy_meV_per_atom": {"50 K": 70, "100 K": 69, "200 K": 61, "298 K": 46, "600 K": -34, "1000 K": -196}, "vibrational_entropy_J_per_K_mol_atoms": {"50 K": 0.7, "100 K": 3.5, "200 K": 11.0, "298 K": 17.7, "600 K": 32.5, "1000 K": 44.6}, "isochoric_heat_capacity_J_per_K_mol_atoms": {"50 K": 1.9, "100 K": 7.0, "200 K": 14.7, "298 K": 18.7, "600 K": 23.0, "1000 K": 24.2}, "isochoric_specific_heat_at_298_K_J_per_g_K": 0.62, "mean_on_site_force_constant_N_per_m": {"Mg": 125, "Se": 544, "O": 223}, "rms_displacement_along_one_axis_at_298_K_Å": {"Mg": 0.08, "Se": 0.067, "O": 0.081}, "rms_displacement_along_one_axis_at_0_K_Å": {"Mg": 0.053, "Se": 0.035, "O": 0.056}, "rms_displacement_by_axis_at_298_K_Å": {"Mg": {"a": 0.082, "b": 0.079, "c": 0.081}, "Se": {"a": 0.065, "b": 0.071, "c": 0.063}, "O": {"a": 0.085, "b": 0.079, "c": 0.078}}}, "ground_state": {"method": "r²SCAN", "program": "dft", "energy_above_hull_meV_per_atom": 37, "magnetic_order": "none"}, "notes_on_the_results": {"notes": ["The zone's boundary is listed only where a wave doubles the cell. The softest mode there has 57% of its kinetic energy on Se, 28% on O and 15% on Mg, and moves the atoms mostly along a.", "The remaining notes are on the crystal's structure and ground state.", "The crystal lies 37 meV per atom above another structure of this formula, one built by analogy with a form of NiSeO₃, in space group C2/c."]}, "run_times": {"this_property": ["r²SCAN single point, 21 runs (20 atoms, 64 k-points): 18 to 34 s each on 4 vCPUs (AMD EPYC), summing to 10 min.", "r²SCAN single point, 60 runs (40 atoms, 32 k-points): 11 to 25 s each on 16 vCPUs (AMD EPYC), summing to 20 min.", "r²SCAN DFPT permittivity and Born charges with their ground state (20 atoms, 54 k-points, further k-points of its own for the field's response): 9 s on 16 vCPUs (AMD EPYC).", "phonopy, phonon spectrum and thermal properties from given force constants (20 atoms): 6 s on 4 vCPUs (Intel Xeon).", "phonopy, phonon density of states from given force constants (20 atoms): 2 s on 4 vCPUs (Intel Xeon).", "phonopy, phonon dispersion from given force constants (20 atoms): 2 s on 4 vCPUs (Intel Xeon).", "Together these used 6.1 vCPU-hours."]}}